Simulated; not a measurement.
{"title": "Selective deposition: Ru(tmm)(CO)₃ [tricarbonyl(trimethylenemethane)ruthenium] on a layer of the inhibitor AcOH [acetic acid] on Cu₂O(100) with 5.6 bridging OH per nm² (a model of copper's native oxide)", "layer": {"each_molecule_binds_by": "AcOH + OH* → C₂H₃O₂* + H₂O", "molecules_in_the_full_cell": 8, "molecules_per_nm2": 5.6, "note": "The layer is taken as given here, whether or not it would form and last at a process's temperature."}, "notation": "A star marks what is bound to the surface, and an inhibitor's group is written as its formula in square brackets.", "series": [{"series": "Selective deposition: Ru(tmm)(CO)₃ [tricarbonyl(trimethylenemethane)ruthenium] on a layer of AcOH [acetic acid] on each surface", "what_changes": "the surface"}, {"series": "Selective deposition: each precursor on a layer of AcOH [acetic acid] on Cu₂O(100) with 5.6 bridging OH per nm² (a model of copper's native oxide)", "what_changes": "the precursor"}, {"series": "Selective deposition: Ru(tmm)(CO)₃ [tricarbonyl(trimethylenemethane)ruthenium] on a layer of each inhibitor on Cu₂O(100) with 5.6 bridging OH per nm² (a model of copper's native oxide)", "what_changes": "the inhibitor"}], "method": {"slab": "The slab was cut from the bulk crystal, with 4 planes of Cu, and an H on each outer O of both sides, so that every Cu is Cu(I) with two bonds. The whole slab was relaxed, and its lower half then held. Three anneals of 1.5 ps from 550 K in r²SCAN+rVV10 found no lower form. Learned potentials proposed the layer's packing. For this record DFT relaxed all but the 56 held atoms of the slab's 160 (Cu₆₄C₁₆H₃₂O₄₈), in a periodic cell of 11.96 by 11.96 Å at 90° (1.43 nm²) that is 30 Å high. Those atoms and that height are the full layer's.", "dft": "Plane-wave PAW DFT, with a cutoff of 540 eV (around which the plane waves fade out), the Γ point alone, Gaussian smearing of 0.01 eV and a dipole correction. Each gas is one molecule in a box, at the same cutoff. Structures were converged on r²SCAN+rVV10's own forces, to 0.05 eV/Å, or at worst 0.1, unless a doubt says otherwise, by our optimiser, in which a learned potential only chooses the next point. Each energy is then a single point with a search for lower electronic states, magnetic ones included. The values in HSE06-D3(BJ), optB88-vdW and rev-vdW-DF2 are such single points on r²SCAN+rVV10's structures, and not those methods' own minima or saddles.", "search": "The structures were proposed by the potential PET-MAD (PET-MAD-S 1.6, learned from r²SCAN without spin), with D3(BJ) added. For binding, the whole precursor was dropped on the layer from up to 30 starts, and the lowest were briefly annealed with the layer. A reaction's own start counts as bound too, unless the potential's way in to it has a hump that would hinder it. A lower start behind such a hump is noted, or listed as a reaction if it binds by over 1.8 eV. Each search's energies count from the lowest, in DFT, of a few forms of the layer alone, among them any lower one that it had itself made. These reactions were searched, unless a note says otherwise: the sort that is fastest on the clean face and up to two others, at the roomiest places that the layer leaves, and the likeliest of a few sorts of attack on the inhibitor. For each, the precursor was lowered into the layer from up to 30 starts, held with its bonds half made, and annealed. The lowest structures were climbed to saddles, or scanned along those bonds. Where the top was low, the precursor was also drawn back out by stages, to look for a higher point on its way in. DFT then converged the best path's top and its products, but didn't follow the path between them. A saddle has a negative curvature in DFT along the reacting bonds, and may have soft unstable motions besides. Where none was reached, the top is a structure that springs held, without the springs' energy, which can lie above or below the true saddle. Where the way in has a top too, the values are for the one whose free energy at 500 K is estimated to be higher, and each rate takes whichever is higher by its own method and temperature. A second learned potential also annealed some of the best structures, and its structure is used where DFT found that clearly lower. A lower pose or path, or another reaction altogether, may exist.", "warnings": "The optimiser's points go through the program's interface for dynamics, which can warn of a trajectory's energy whenever the search jumps to an unrelated structure. A real change of electronic state at a given structure shows against its single point, and is then listed as a doubt.", "states": "All of these are r²SCAN+rVV10's, unless a key names another method. An atom's number is its place in the cell, and a bonded neighbour is any atom within about 1.3 times the sum of the covalent radii, which at a saddle can be a mere contact. Energies count from the surface before the step, with any arriving gas far away. A slab's gap and edges are those of the whole thin slab at its k-points, surface states and underside included, so they aren't the material's own. The dipole is the whole cell's, and is positive where its positive end is on top. The room above a site is the mean distance to the inhibitors' nearest heavy atom from points 1.5, 3 and 4.5 Å above it, each counted up to 6 Å. Positions are those of the precursor and the atoms that hold it, with the vacuum along +z.", "rates": "Rates are by transition-state theory, from each named method's energies on r²SCAN+rVV10's structures, with a value for each temperature. The spread is the range of the methods' logarithms. rev-vdW-DF2 and optB88-vdW are close kin, so their agreement shows little. Gases are ideal, with their translation, rigid rotation, symmetry number and spin. Estimated vibrations come from a rule of ours, which turns a gas's rigid motions into soft vibrations and is fitted to calculated ones, so their prefactors are only typical ones. On 919 calculated states, most of them outside that fit, it misses the free energy's thermal part by 12% on average (about 13-fold in a rate at 280 °C), and by far more with bulky ligands, so it's shifted to match a like calculated state where there is one. For a bulky precursor that is bonded or reacting on an insulator's layer, that shift instead comes from fits of ours to how tightly its structure is held, made on about 4,000 calculated states. With each face left out in turn, they miss those states' thermal part by 5% on average (about threefold in a rate at 250 °C). They're less sure in the most crowded states, and at a top that is no saddle. Every site is taken to cover 0.2 nm², to match the calculated one, to ignore its neighbours and to trap each molecule that strikes it while it's empty. Desorption follows from that by detailed balance. “At once” marks a constant over kT/h, about 10¹³ s⁻¹, where this theory fails and no spread is given. A reaction's rate is how fast an unreacted site is converted for good, if that were its only reaction. A product can fall back until its by-product leaves, or until a further step uses it up, which is assumed to take a second. Only the time that a site spends unreacted is counted, so a rate can exceed that step's. The rate includes the wait for a molecule, so it can't exceed the collisions, and methods that all reach that limit may still differ on the barrier. Tunnelling, other conformers and a weakly bound molecule's free gliding are left out, so the spread isn't the whole error. These are single steps on an ideal face, and not rates of growth."}, "known_errors": ["This method's transition states missed our check against measurements: r²SCAN+rVV10 put 18 of 19, mostly of small molecules on silicon and metals, lower against the gas than experiments do, and was off by 0.38 eV on average (76% of their mean size, or 3.7 decades in a rate at 250 °C), and rev-vdW-DF2 by 0.30 eV (59%). A second check judged r²SCAN+rVV10's mean errors by pass marks that we fixed beforehand. Its measurements are mostly of small molecules, and its desorptions mostly of weakly bound ones, near 200 K. The 55 free-energy barriers to desorption from metals were 22% off, mostly too high, which passes, but is no better than guessing one value for all (rev-vdW-DF2 was 30% off, mostly too low, and misses). Without Au and Ag r²SCAN+rVV10's error is 32%, which would miss. The 31 on bare oxides and graphite were 18% off, which passes (rev-vdW-DF2 was 29% off, and misses). The 20 prefactors of desorption were 1.5 decades off, mostly too high, which only just passes, but is no better than guessing one value for all. The 16 free-energy barriers to a first reaction on metals were 26% off, mostly too low, which misses (rev-vdW-DF2 was 26% off, mostly too low, and misses). The 14 free-energy barriers to a layer's decomposition on metals were 51% off, mostly too high, which misses, and is no better than guessing one value for all (rev-vdW-DF2 was 50% off, and misses). The worst was four times too high, in a perfect layer that left its fragments no free site, and 3 more layers gave no value. The 10 chances that a precursor reacts at a collision were 4.2 decades off, too high in 8, which misses, and is no better than guessing one value for all (rev-vdW-DF2 was 4.0 decades off, too high in 8, and misses). About half of those references are our estimates from the dose that saturates a face, whereas the calculation is for its best site. The 12 chances that H₂ or CH₄ reacts at a collision with a metal were 1.6 decades off, too high in 12, which passes (rev-vdW-DF2 was 1.0 decades off, too high in 10, and passes). The 43 full layers' densities were 27% off, which misses. On metals the outcome was right for 42 of 43 molecules that react on heating, and 18 of 27 that leave whole, which misses. Another 5 of its slowest cases hadn't ended. No rate was checked for a precursor of Mo, Ru or Hf, on a native oxide, or for any precursor on a layer.", "The layer is one packing in a small periodic cell, on an ideal slab, and a missing molecule repeats in every cell. A real layer has a range of gaps, and boundaries and dirt, and can spread aside to make room. A co-reactant can also change it, as by hydrolysing a silane's remaining ligands. So these numbers don't say whether a real film grows. No barrier in a layer has been checked against a measurement.", "Forty cases on layers were searched again, from another seed and with twice the effort. In r²SCAN+rVV10, 76 bound states moved by 0.06 eV on average (5% of the binding), and three were lower by 0.2 to 0.9 eV. 126 reactions' tops moved by 0.15 eV (13% of their mean distance from the gas's level): 12 were lower by 0.2 to 1.3 eV, and 14 higher by 0.2 to 1.0. So the fastest rate at 250 °C moved over a hundredfold on 17 of 75 faces. Both searches share their potentials and their rules for sites, and can miss the same path.", "Outside the rates, energies are electronic ones, extrapolated to no smearing, with no zero-point, thermal or entropy terms and no spin–orbit coupling. They hold for this slab and coverage, and the slab's size wasn't varied for this case.", "These are calculated steps on ideal slabs, and no forecast of whether or where a film grows, even where the methods agree. A rule that we built on such steps called 22 of 50 published cases of selective deposition rightly (44%), where always saying “no selectivity” gets 25."], "doubts": ["A real native oxide is disordered, can have Cu(II) at its top, and has the metal beneath it. This slab has none of those, and no Cu that lacks a bond."], "on_the_full_layer": {"the_layer_alone": {"room_above_the_roomiest_site_Å": 2.1, "gap_eV": {"r²SCAN+rVV10": 0.94, "HSE06-D3(BJ)": 2.06}, "band_edges_from_the_vacuum_eV": {"r²SCAN+rVV10": {"highest_filled": -4.35, "lowest_empty": -3.41}, "HSE06-D3(BJ)": {"highest_filled": -5.16, "lowest_empty": -3.1}}, "dipole_e_Å": -0.17}, "binding": {"value": {"quantity": "adsorption energy of the whole precursor, which is negative where it binds", "eV": {"r²SCAN+rVV10": -0.47, "HSE06-D3(BJ)": -0.44, "optB88-vdW": -0.57, "rev-vdW-DF2": -0.37}, "agreement": "The slab's 4 methods with dispersion agree on the sign, and span 0.20 eV, or 43% of r²SCAN+rVV10's value."}, "held_by": "no bond or hydrogen bond, going by distances", "shortest_distances_Å": {"its C to an inhibitor's H": 2.69}, "height_of_its_Ru_above_the_undisturbed_layer's_highest_heavy_atom_Å": 3.0, "bader_charge_of_the_bound_molecule_e": 0.0}, "reactions": [{"sort": "loss of its CO to the gas", "equation": "Ru(tmm)(CO)₃ → Ru(tmm)(CO)₂* + CO"}, {"sort": "an attack at a lone pair of the inhibitor's O", "equation": "[C₂H₃O₂]* + Ru(tmm)(CO)₃ → [C₂H₃O₂]Ru(tmm)(CO)₂* + CO"}], "not_searched": ["The layer leaves no site for addition of the face's O–H to its tmm ligand and its Ru.", "The clean face's reaction Ru(tmm)(CO)₃ → C₇H₅O₃Ru* + H*, by C–H scission wasn't searched here."], "rates": {"celsius": [150, 250, 350], "gas_pressure_Pa": 10, "log10_collisions_with_a_site_per_second": [4.2, 4.2, 4.1], "the_whole_molecule": {"vibrations": "estimated", "entropy_of_adsorption_J_per_mol_K_at_250_C_and_1_bar": -184, "desorption": {"log10_rate_constant_per_second": {"r²SCAN+rVV10": ["at once", "at once", "at once"], "rev-vdW-DF2": ["at once", "at once", "at once"], "optB88-vdW": [12.1, "at once", "at once"], "HSE06-D3(BJ)": ["at once", "at once", "at once"]}}, "log10_share_of_sites_taken_if_it_did_not_react": {"r²SCAN+rVV10": [-9.1, -10.0, -10.5], "rev-vdW-DF2": [-10.2, -10.9, -11.3], "optB88-vdW": [-7.8, -9.0, -9.7], "HSE06-D3(BJ)": [-9.4, -10.2, -10.8], "spread": [2.4, 1.9, 1.6]}}, "reactions": [{"equation": "Ru(tmm)(CO)₃ → Ru(tmm)(CO)₂* + CO"}, {"equation": "[C₂H₃O₂]* + Ru(tmm)(CO)₃ → [C₂H₃O₂]Ru(tmm)(CO)₂* + CO, where the inhibitor's group is in square brackets", "vibrations": "estimated", "over_its_transition_state_from_the_bound_molecule": {"log10_prefactor_per_second_at_250_C": 13.1, "arrhenius_activation_energy_eV_at_250_C": {"r²SCAN+rVV10": 1.95, "rev-vdW-DF2": 1.93, "optB88-vdW": 1.81, "HSE06-D3(BJ)": 1.7}, "log10_rate_constant_per_second": {"r²SCAN+rVV10": [-10.2, -5.8, -2.7], "rev-vdW-DF2": [-9.9, -5.5, -2.5], "optB88-vdW": [-8.4, -4.3, -1.5], "HSE06-D3(BJ)": [-7.1, -3.3, -0.7], "spread": [3.1, 2.5, 2.0]}}, "log10_reverse_rate_constant_per_second": {"r²SCAN+rVV10": [5.0, 6.3, 7.2], "rev-vdW-DF2": [4.8, 6.1, 7.1], "optB88-vdW": [4.6, 6.0, 6.9], "HSE06-D3(BJ)": [6.0, 7.1, 7.9], "spread": [1.4, 1.1, 1.0]}, "desorption_of_its_by_product": {"log10_rate_constant_per_second": {"r²SCAN+rVV10": ["at once", "at once", "at once"], "rev-vdW-DF2": ["at once", "at once", "at once"], "optB88-vdW": [12.9, "at once", "at once"], "HSE06-D3(BJ)": ["at once", "at once", "at once"]}}, "log10_chance_that_a_colliding_molecule_reacts_before_it_leaves": {"r²SCAN+rVV10": [-23.5, -19.9, -17.4], "rev-vdW-DF2": [-24.3, -20.6, -18.0], "optB88-vdW": [-20.5, -17.4, -15.3], "HSE06-D3(BJ)": [-20.8, -17.7, -15.5], "spread": [3.8, 3.2, 2.7]}, "log10_rate_per_site_per_second_if_it_were_the_only_reaction": {"r²SCAN+rVV10": [-19.3, -15.7, -13.3], "rev-vdW-DF2": [-20.1, -16.4, -13.8], "optB88-vdW": [-16.3, -13.3, -11.2], "HSE06-D3(BJ)": [-16.5, -13.5, -11.4], "spread": [3.8, 3.1, 2.6]}}]}}, "on_the_layer_with_one_molecule_missing": {"the_layer_alone": {"room_above_the_roomiest_site_Å": 3.1, "gap_eV": {"r²SCAN+rVV10": 0.97, "HSE06-D3(BJ)": 2.1}, "band_edges_from_the_vacuum_eV": {"r²SCAN+rVV10": {"highest_filled": -4.43, "lowest_empty": -3.46}, "HSE06-D3(BJ)": {"highest_filled": -5.24, "lowest_empty": -3.14}}, "dipole_e_Å": -0.22}, "binding": {"value": {"quantity": "adsorption energy of the whole precursor, which is negative where it binds", "eV": {"r²SCAN+rVV10": -0.71, "HSE06-D3(BJ)": -0.71, "optB88-vdW": -0.86, "rev-vdW-DF2": -0.56}, "agreement": "The slab's 4 methods with dispersion agree on the sign, and span 0.30 eV, or 42% of r²SCAN+rVV10's value."}, "held_by": "no bond or hydrogen bond, going by distances", "shortest_distances_Å": {"its O to the face's Cu": 2.96}, "height_of_its_Ru_above_the_undisturbed_layer's_highest_heavy_atom_Å": 1.5, "bader_charge_of_the_bound_molecule_e": -0.02}, "reactions": [{"sort": "loss of its CO to the gas", "equation": "Ru(tmm)(CO)₃ → Ru(tmm)(CO)₂* + CO", "outcome": "DFT converged a saddle, which in the learned potential leads from the whole precursor to the products. On the way in between the inhibitors, the potential found no hump that lay above both its own top of the reaction and a level 1.1 eV under the gas.", "values": [{"quantity": "energy of the saddle, from the layer and the gas apart", "eV": {"r²SCAN+rVV10": 1.48, "HSE06-D3(BJ)": 2.17, "optB88-vdW": 1.62, "rev-vdW-DF2": 2.03}, "agreement": "The slab's 4 methods with dispersion agree on the sign, and span 0.69 eV, or 47% of r²SCAN+rVV10's value."}, {"quantity": "barrier, from the bound precursor to the saddle", "eV": {"r²SCAN+rVV10": 2.18, "HSE06-D3(BJ)": 2.88, "optB88-vdW": 2.48, "rev-vdW-DF2": 2.6}, "agreement": "The slab's 4 methods with dispersion span 0.70 eV, or 32% of r²SCAN+rVV10's value."}, {"quantity": "that top less the same reaction's on the clean face, each from its own reactants apart, in its own cell and at its own best site, which needn't be the same one", "eV": {"r²SCAN+rVV10": 1.01, "HSE06-D3(BJ)": 1.14, "optB88-vdW": 0.96, "rev-vdW-DF2": 1.11}, "agreement": "The slab's 4 methods with dispersion agree on the sign, and span 0.18 eV, or 18% of r²SCAN+rVV10's value."}, {"quantity": "reaction energy with all the products on the surface, from the layer and the gas apart", "eV": {"r²SCAN+rVV10": 1.07, "HSE06-D3(BJ)": 2.08, "optB88-vdW": 1.53, "rev-vdW-DF2": 1.9}, "agreement": "The slab's 4 methods with dispersion agree on the sign, and span 1.01 eV, or 94% of r²SCAN+rVV10's value."}, {"quantity": "reaction energy with its last product in the gas, from the layer and the gas apart", "eV": {"r²SCAN+rVV10": 1.27, "HSE06-D3(BJ)": 1.7, "optB88-vdW": 1.45, "rev-vdW-DF2": 1.8}, "agreement": "The slab's 4 methods with dispersion agree on the sign, and span 0.53 eV, or 42% of r²SCAN+rVV10's value."}], "states": [{"state": "the reaction's top", "energy_eV": 1.48, "lengths_Å": {"Ru156–O97": 2.58, "Ru156–C167": 2.77}, "height_of_its_Ru_above_the_undisturbed_layer's_highest_heavy_atom_Å": -0.4, "bonded_neighbours_Å": {"O97": "H106 0.98, Cu92 1.83, Cu84 1.93", "Ru156": "C169 1.85, C171 1.88, C158 2.08, C160 2.14, C157 2.25, C159 2.33", "C167": "O168 1.15, Cu84 2.11"}, "bader_charges_e": {"O97": -1.18, "Ru156": 0.89, "C167": 1.0}, "gap_eV": {"r²SCAN+rVV10": 0.89, "HSE06-D3(BJ)": 2.0}, "dipole_e_Å": -0.28}, {"state": "the products on the surface", "energy_eV": 1.07, "lengths_Å": {"Ru156–O97": 2.29, "Ru156–C167": 3.8}, "height_of_its_Ru_above_the_undisturbed_layer's_highest_heavy_atom_Å": -0.7, "bonded_neighbours_Å": {"O97": "H106 0.97, Cu92 1.85, Cu84 2.03, Ru156 2.29", "Ru156": "C169 1.86, C171 1.88, C158 2.06, C160 2.16, C157 2.24, C159 2.27, O97 2.29", "C167": "O168 1.14, Cu84 1.78"}, "bader_charges_e": {"O97": -1.2, "Ru156": 0.93, "C167": 1.04}, "gap_eV": {"r²SCAN+rVV10": 0.87, "HSE06-D3(BJ)": 1.93}, "dipole_e_Å": -0.16}, {"state": "the surface without what leaves", "energy_eV": 1.27, "lengths_Å": {"Ru156–O97": 2.29}, "height_of_its_Ru_above_the_undisturbed_layer's_highest_heavy_atom_Å": -0.6, "bonded_neighbours_Å": {"O97": "H106 0.97, Cu92 1.86, Cu84 1.89, Ru156 2.29", "Ru156": "C169 1.87, C171 1.87, C158 2.06, C160 2.15, C159 2.26, C157 2.26, O97 2.29"}, "bader_charges_e": {"O97": -1.17, "Ru156": 0.92}, "gap_eV": {"r²SCAN+rVV10": 0.9, "HSE06-D3(BJ)": 1.98}, "dipole_e_Å": -0.12}]}, {"sort": "addition of the face's O–H to its tmm ligand and its Ru", "equation": "O–H* + Ru(tmm)(CO)₃ → O–Ru(CO)₃(tmm·H)*"}, {"sort": "an attack at a lone pair of the inhibitor's O", "equation": "[C₂H₃O₂]* + Ru(tmm)(CO)₃ → [C₂H₃O₂]Ru(tmm)(CO)₂* + CO", "outcome": "DFT converged a saddle. On the way in between the inhibitors, the potential found no hump that lay above both its own top of the reaction and a level 1.1 eV under the gas.", "doubts": ["Some of these results are doubtful; see the notes after them."], "values": [{"quantity": "energy of the saddle, from the layer and the gas apart", "eV": {"r²SCAN+rVV10": 1.34, "HSE06-D3(BJ)": 1.48, "optB88-vdW": 1.24, "rev-vdW-DF2": 1.53}, "agreement": "The slab's 4 methods with dispersion agree on the sign, and span 0.29 eV, or 22% of r²SCAN+rVV10's value."}, {"quantity": "barrier, from the bound precursor to the saddle", "eV": {"r²SCAN+rVV10": 2.05, "HSE06-D3(BJ)": 2.19, "optB88-vdW": 2.1, "rev-vdW-DF2": 2.09}, "agreement": "The slab's 4 methods with dispersion span 0.14 eV, or 7% of r²SCAN+rVV10's value."}, {"quantity": "reaction energy with all the products on the surface, from the layer and the gas apart", "eV": {"r²SCAN+rVV10": 0.88, "HSE06-D3(BJ)": 0.9, "optB88-vdW": 0.78, "rev-vdW-DF2": 1.04}, "agreement": "The slab's 4 methods with dispersion agree on the sign, and span 0.26 eV, or 30% of r²SCAN+rVV10's value."}, {"quantity": "reaction energy with its last product in the gas, from the layer and the gas apart", "eV": {"r²SCAN+rVV10": 0.97, "HSE06-D3(BJ)": 1.01, "optB88-vdW": 0.91, "rev-vdW-DF2": 1.12}, "agreement": "The slab's 4 methods with dispersion agree on the sign, and span 0.21 eV, or 22% of r²SCAN+rVV10's value."}], "states": [{"state": "the reaction's top", "energy_eV": 1.34, "lengths_Å": {"Ru156–O144": 2.67, "Ru156–C167": 2.68}, "height_of_its_Ru_above_the_undisturbed_layer's_highest_heavy_atom_Å": 2.1, "bonded_neighbours_Å": {"O144": "C143 1.22", "Ru156": "C169 1.88, C171 1.88, C158 2.07, C160 2.13, C157 2.26, C159 2.31", "C167": "O168 1.14"}, "bader_charges_e": {"O144": -1.22, "Ru156": 0.9, "C167": 1.14}, "gap_eV": {"r²SCAN+rVV10": 0.96, "HSE06-D3(BJ)": 2.1}, "dipole_e_Å": -0.43}, {"state": "the products on the surface", "energy_eV": 0.88, "lengths_Å": {"Ru156–O144": 2.23, "Ru156–C167": 5.42}, "height_of_its_Ru_above_the_undisturbed_layer's_highest_heavy_atom_Å": 1.7, "bonded_neighbours_Å": {"O144": "C143 1.23, Ru156 2.23", "Ru156": "C171 1.87, C169 1.88, C158 2.06, C160 2.16, C159 2.25, C157 2.26, O144 2.23", "C167": "O168 1.13"}, "bader_charges_e": {"O144": -1.22, "Ru156": 0.94, "C167": 1.21}, "gap_eV": {"r²SCAN+rVV10": 0.97, "HSE06-D3(BJ)": 2.12}, "dipole_e_Å": -0.69}, {"state": "the surface without what leaves", "energy_eV": 0.97, "lengths_Å": {"Ru156–O144": 2.23}, "height_of_its_Ru_above_the_undisturbed_layer's_highest_heavy_atom_Å": 1.7, "bonded_neighbours_Å": {"O144": "C143 1.23, Ru156 2.23", "Ru156": "C171 1.87, C169 1.88, C158 2.07, C160 2.16, C159 2.25, C157 2.26, O144 2.23"}, "bader_charges_e": {"O144": -1.22, "Ru156": 0.94}, "gap_eV": {"r²SCAN+rVV10": 0.97, "HSE06-D3(BJ)": 2.11}, "dipole_e_Å": -0.67}], "positions_Å": {"the reaction's top": "C143 -0.08 8.85 16.50; O144 -0.42 9.76 17.23; Ru156 -0.37 9.82 19.90; C157 -0.90 7.65 20.24; C158 -1.31 8.56 21.26; C159 -2.38 9.43 20.98; C160 -0.20 9.20 21.94; H161 -0.05 7.01 20.43; H162 -1.65 7.26 19.57; H163 -2.65 10.20 21.69; H164 -3.17 9.09 20.32; H165 -0.42 9.98 22.66; H166 0.69 8.62 22.14; C167 -2.40 11.03 18.63; O168 -2.89 12.02 18.88; C169 1.43 9.54 19.47; O170 2.56 9.33 19.34; C171 -0.13 11.65 20.27; O172 0.04 12.73 20.61"}, "notes_on_the_results": {"doubts": ["Its saddle wasn't followed down to the reactants and the products."]}}], "not_searched": ["The clean face's reaction Ru(tmm)(CO)₃ → C₇H₅O₃Ru* + H*, by C–H scission wasn't searched here."], "rates": {"celsius": [150, 250, 350], "gas_pressure_Pa": 10, "log10_collisions_with_a_site_per_second": [4.2, 4.2, 4.1], "the_whole_molecule": {"vibrations": "estimated", "entropy_of_adsorption_J_per_mol_K_at_250_C_and_1_bar": -184, "desorption": {"log10_prefactor_per_second_at_250_C": 17.6, "arrhenius_activation_energy_eV_at_250_C": {"r²SCAN+rVV10": 0.59, "optB88-vdW": 0.75, "HSE06-D3(BJ)": 0.6}, "log10_rate_constant_per_second": {"r²SCAN+rVV10": [10.5, 11.8, 12.7], "rev-vdW-DF2": [12.2, "at once", "at once"], "optB88-vdW": [8.6, 10.3, 11.5], "HSE06-D3(BJ)": [10.4, 11.8, 12.7], "spread": [3.6, null, null]}}, "log10_share_of_sites_taken_if_it_did_not_react": {"r²SCAN+rVV10": [-6.2, -7.7, -8.6], "rev-vdW-DF2": [-7.9, -9.0, -9.8], "optB88-vdW": [-4.4, -6.2, -7.4], "HSE06-D3(BJ)": [-6.2, -7.6, -8.5], "spread": [3.5, 2.8, 2.4]}}, "reactions": [{"equation": "Ru(tmm)(CO)₃ → Ru(tmm)(CO)₂* + CO", "vibrations": "estimated", "over_its_transition_state_from_the_bound_molecule": {"log10_prefactor_per_second_at_250_C": 12.0, "log10_rate_constant_per_second": {"r²SCAN+rVV10": [-13.7, -8.8, -5.4], "rev-vdW-DF2": [-18.6, -12.8, -8.8], "optB88-vdW": [-17.2, -11.6, -7.8], "HSE06-D3(BJ)": [-22.0, -15.5, -11.1], "spread": [8.3, 6.7, 5.7]}}, "log10_rate_per_site_per_second_if_it_were_the_only_reaction": {"r²SCAN+rVV10": [-19.9, -16.4, -14.0], "rev-vdW-DF2": [-26.5, -21.8, -18.5], "optB88-vdW": [-21.6, -17.8, -15.2], "HSE06-D3(BJ)": [-28.1, -23.1, -19.6], "spread": [8.2, 6.7, 5.6]}}, {"equation": "O–H* + Ru(tmm)(CO)₃ → O–Ru(CO)₃(tmm·H)*"}, {"equation": "[C₂H₃O₂]* + Ru(tmm)(CO)₃ → [C₂H₃O₂]Ru(tmm)(CO)₂* + CO, where the inhibitor's group is in square brackets", "vibrations": "estimated", "over_its_transition_state_from_the_bound_molecule": {"log10_prefactor_per_second_at_250_C": 13.2, "arrhenius_activation_energy_eV_at_250_C": {"r²SCAN+rVV10": 2.02, "rev-vdW-DF2": 2.06, "optB88-vdW": 2.08, "HSE06-D3(BJ)": 2.17}, "log10_rate_constant_per_second": {"r²SCAN+rVV10": [-10.8, -6.2, -3.1], "rev-vdW-DF2": [-11.3, -6.6, -3.4], "optB88-vdW": [-11.5, -6.8, -3.6], "HSE06-D3(BJ)": [-12.6, -7.6, -4.3], "spread": [1.8, 1.4, 1.2]}}, "log10_reverse_rate_constant_per_second": {"r²SCAN+rVV10": [6.7, 7.7, 8.4], "rev-vdW-DF2": [6.5, 7.5, 8.3], "optB88-vdW": [6.7, 7.8, 8.5], "HSE06-D3(BJ)": [5.3, 6.6, 7.5], "spread": [1.4, 1.2, 1.0]}, "desorption_of_its_by_product": "at once", "log10_chance_that_a_colliding_molecule_reacts_before_it_leaves": {"r²SCAN+rVV10": [-21.3, -18.1, -15.8], "rev-vdW-DF2": [-23.5, -19.8, -17.3], "optB88-vdW": [-20.1, -17.1, -15.0], "HSE06-D3(BJ)": [-22.9, -19.4, -17.0], "spread": [3.4, 2.7, 2.3]}, "log10_rate_per_site_per_second_if_it_were_the_only_reaction": {"r²SCAN+rVV10": [-17.0, -13.9, -11.7], "rev-vdW-DF2": [-19.3, -15.7, -13.2], "optB88-vdW": [-15.9, -12.9, -10.9], "HSE06-D3(BJ)": [-18.7, -15.2, -12.8], "spread": [3.4, 2.8, 2.3]}}]}}, "run_times": ["annealing of the layer with the learned potential PET-MAD and D3(BJ), 2 runs (155 to 160 atoms): 481 to 1,503 s each on 16 vCPUs (AMD EPYC).", "search for the precursor's poses on the layer with the learned potential PET-MAD and D3(BJ), 2 runs (172 to 177 atoms): 904 to 921 s each on 16 vCPUs (AMD EPYC).", "search for the precursor's reaction in the layer with the learned potential PET-MAD and D3(BJ), 5 runs (172 to 177 atoms): 2,435 to 3,118 s each on 16 vCPUs (AMD EPYC).", "r²SCAN+rVV10 relaxation of a molecule in the DFT code, with the learned potential PET-MAD choosing the steps, 2 runs (2 to 17 atoms): 14 to 42 s each on 8 vCPUs (AMD EPYC).", "r²SCAN+rVV10 single point of a molecule in the DFT code, with a search for lower electronic states, 2 runs (2 to 17 atoms): 18 to 45 s each on 8 vCPUs (AMD EPYC).", "r²SCAN+rVV10 relaxation, with the learned potential PET-MAD choosing the steps, 23 runs (155 to 177 atoms): 29 to 643 s each on 16 vCPUs (AMD EPYC, Intel Xeon).", "anneals by molecular dynamics, and relaxations with a learned potential, and not DFT, 7 runs (172 to 177 atoms): 72 to 175 s each on one shared H100.", "r²SCAN+rVV10 single point, with a search for lower electronic states, 16 runs (155 to 177 atoms): 258 to 1,723 s each on 16 vCPUs (AMD EPYC, Intel Xeon).", "r²SCAN+rVV10 held relaxation, with the learned potential PET-MAD choosing the steps (177 atoms): 247 s on 16 vCPUs (Intel Xeon).", "r²SCAN+rVV10 search for a saddle in the DFT code, with the learned potential PET-MAD choosing the steps, 8 runs (172 to 177 atoms): 239 to 1,868 s each on 16 vCPUs (AMD EPYC, Intel Xeon).", "rev-vdW-DF2 single point, with a search for lower electronic states, 2 runs (155 to 160 atoms): 130 to 321 s each on 16 vCPUs (AMD EPYC, Intel Xeon).", "optB88-vdW single point, with a search for lower electronic states, 2 runs (155 to 160 atoms): 120 to 705 s each on 16 vCPUs (AMD EPYC, Intel Xeon).", "HSE06-D3(BJ) single point, with a search for lower electronic states (160 atoms): 1,078 s on 16 vCPUs (AMD EPYC).", "rev-vdW-DF2 single point of a molecule in the DFT code, with a search for lower electronic states, 2 runs (2 to 17 atoms): 12 to 36 s each on 8 vCPUs (AMD EPYC).", "optB88-vdW single point of a molecule in the DFT code, with a search for lower electronic states, 2 runs (2 to 17 atoms): 10 to 38 s each on 8 vCPUs (AMD EPYC).", "HSE06-D3(BJ) single point of a molecule in the DFT code, with a search for lower electronic states (17 atoms): 16 s on one H200.", "HSE06-D3(BJ) single point of a molecule in the DFT code, with a search for lower electronic states (2 atoms): 11 s on 8 vCPUs (AMD EPYC).", "rev-vdW-DF2 single points on 5 structures in the DFT code, with a search for lower electronic states (177 atoms): 2,880 s on 16 vCPUs (Intel Xeon).", "optB88-vdW single points on 5 structures in the DFT code, with a search for lower electronic states (177 atoms): 555 s on 16 vCPUs (AMD EPYC).", "HSE06-D3(BJ) single points on 5 structures in the DFT code, with a search for lower electronic states (177 atoms): 3,880 s on 32 vCPUs (Intel Xeon).", "HSE06-D3(BJ) single point, with a search for lower electronic states (155 atoms): 25 s on one H200.", "rev-vdW-DF2 single points on 9 structures in the DFT code, with a search for lower electronic states (172 atoms): 2,003 s on 16 vCPUs (Intel Xeon).", "optB88-vdW single points on 9 structures in the DFT code, with a search for lower electronic states (172 atoms): 1,985 s on 16 vCPUs (Intel Xeon).", "HSE06-D3(BJ) single points on 9 structures in the DFT code, with a search for lower electronic states (172 atoms): 25,927 s on 16 vCPUs (Intel Xeon)."]}